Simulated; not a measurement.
{"formula": "SrScPO", "space_group": "Pmc2_1", "property": "dielectric response", "method": {"name": "r²SCAN perturbation theory, at 0 K", "program": "dft", "known_error": "In our tests against measurements, in r²SCAN, electronic permittivities over 5, in transition metals' compounds, were typically 16% too high (12 crystals), and static ones under 20 in those compounds were 13% off (10, mostly measured at room temperature)."}, "notes": ["The indices and the reflectance, at normal incidence, hold well below the gap and above the vibrations, and the polarisability is by Clausius and Mossotti's relation. A single permittivity is a mean over directions, and the single index and the reflectance follow from the mean electronic permittivity. The principal indices are listed lowest first, and the birefringence is their spread.", "Tensors have x along a and y in the plane of a and b, and a Born tensor is that of the atom at its site's listed position, with a row for each direction of the field.", "The listed frequencies are harmonic, at Γ and transverse, with each degenerate set given once. Stability away from Γ wasn't calculated.", "The static permittivity is for a cell that keeps its shape, so it leaves out any part from a piezoelectric strain.", "The remaining notes are on the crystal's structure and ground state.", "The gap in r²SCAN is typically 20 to 30% too narrow, by our tests."], "caution": "Some of these results are doubtful; see the notes after them.", "values": {"static_permittivity": 10.9, "electronic_permittivity": 5.49, "ionic_permittivity": 5.46, "refractive_index": 2.34, "principal_refractive_indices": [2.215, 2.275, 2.528], "birefringence": 0.313, "reflectance_below_the_gap": 0.161, "electronic_polarisability_Å3_per_formula_unit": 13.6, "static_permittivity_tensor": [[12.7, 0, 0], [0, 10.2, 0], [0, 0, 9.93]], "electronic_permittivity_tensor": [[6.39, 0, 0], [0, 4.91, 0], [0, 0, 5.17]], "born_charges_e": [{"site": "Sr", "mean": 2.3, "tensor": [[1.83, 0, 0], [0, 2.56, 0.13], [0, 0.16, 2.51]]}, {"site": "Sc", "mean": 3.06, "tensor": [[4.25, 0, 0], [0, 2.01, -0.17], [0, 0.26, 2.93]]}, {"site": "P", "mean": -2.88, "tensor": [[-3.95, 0, 0], [0, -2.33, 0.09], [0, 0.1, -2.36]]}, {"site": "O", "mean": -2.48, "tensor": [[-2.13, 0, 0], [0, -2.24, 0.57], [0, 0.88, -3.08]]}], "infrared_active_frequencies_cm-1": [74, 100, 152, 153, 154, 189, 206, 237, 249, 289, 303, 311, 342, 411, 463, 478, 594], "permittivity_that_each_adds": [0.08, 0.06, 0.01, 1.02, 0.37, 0.28, 0.27, 0.46, 0.05, 0.08, 0.16, 0.07, 1.67, 0.18, 0.04, 0.5, 0.15], "other_optical_frequencies_cm-1": [101, 122, 307, 343], "highest_polar_longitudinal_frequency_cm-1": 625}, "structure": {"cell": {"a": 4.506, "b": 6.892, "c": 6.12}, "sites": [["Sr", "2a", 0, 0.2145, 0], ["Sc", "2b", 0.5, 0.3797, 0.4102], ["P", "2a", 0, 0.231, 0.5066], ["O", "2b", 0.5, 0.3726, 0.0792]], "relaxed_in": "r²SCAN", "starting_structure": "a calculated one from the Open Quantum Materials Database"}, "ground_state": {"method": "r²SCAN", "program": "dft", "energy_above_hull_meV_per_atom": 105, "magnetic_order": "none"}, "notes_on_the_results": {"notes": ["The k-mesh may be coarse for the vibrations. It wasn't refined further, since a small error in their forces would change the static permittivity by under 4%.", "Of the 5.46 that the ions add to the mean permittivity, 1.67 comes from the vibration at 342 cm⁻¹ (kinetic energy 49% Sc and 41% P), 1.02 from that at 153 cm⁻¹ (50% Sr, 25% Sc and 18% P) and 0.50 from that at 478 cm⁻¹ (79% O and 20% Sc). The polar vibrations' mean frequency, weighted by what each adds and taken over inverse squares, is 221 cm⁻¹. That leaves out those under 100 cm⁻¹, which together add only 0.08.", "The lowest optical vibration's kinetic energy is 52% Sr, 24% Sc and 17% P, and the highest one's 85% O and 14% Sc.", "The stiffness against its softest strain is too small, or too uncertain, to tell whether the structure is mechanically stable."]}, "run_times": {"this_property": ["r²SCAN DFPT Γ-point phonons, permittivity and Born charges with their ground state (8 atoms, 72 k-points, further k-points of its own for the field's response): 22 s on 16 vCPUs (AMD EPYC)."]}}